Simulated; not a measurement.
{"formula": "Sc2Nb2C3", "space_group": "C2/m", "property": "relaxed structure and formation energy", "method": {"name": "r²SCAN", "program": "dft", "known_error": "On alloys and other crystals with few anions or none in our tests, it missed measured formation enthalpies by 0.05 eV per atom and volumes by 1.5% on average. Its competing phases and elements may have used any of our builds. Put on one zero, their energies agreed within 0.13 meV per atom in nine of ten, but about one magnetic run in fifty ended in another state."}, "notes": ["A learned potential took the relaxation's first steps, and DFT finished it. No distortion of lower symmetry was looked for, except any that an order of spins or orbitals brings, so the crystal may be unstable against one.", "The hull is built from a list of measured and predicted phases of these elements, in the same method. Most of those were relaxed by a learned potential and then loosely by DFT, which in a few left the potential's cell as it was.", "In our tests the cohesive energies of 22 transition metals missed by 0.4 eV per atom on average, and a compound carries its elements' errors in proportion.", "The states at the Fermi level are averaged over about 0.1 eV.", "A label such as C1 counts that element's sites, in the structure's order.", "The formation energy is relative to hcp Sc (ferromagnetic in r²SCAN, unlike the real metal; the moments lower that metal by about 40 meV per Sc atom), bcc Nb and graphite.", "Our list of phases has no other structure of this formula, so none was compared."], "structure": {"cell": {"a": 10.616, "b": 3.184, "c": 5.644, "beta": 98.63}, "sites": [["Sc", "4i", 0.1318, 0, 0.3789], ["Nb", "4i", 0.3717, 0, 0.0952], ["C", "2a", 0, 0, 0], ["C", "4i", 0.2494, 0, 0.7602]], "relaxed_in": "r²SCAN", "before_relaxation": {"source": "a guess, made by putting other elements into another crystal's structure, and relaxing or resizing it with learned potentials", "space_group": "C2/m", "cell": {"a": 10.622, "b": 3.195, "c": 5.655, "beta": 99.07}, "sites": [["Sc", "4i", 0.1325, 0, 0.376], ["Nb", "4i", 0.3703, 0, 0.0918], ["C", "2a", 0, 0, 0], ["C", "4i", 0.2495, 0, 0.7593]]}}, "values": {"formation_energy_eV_per_atom": -0.743, "energy_above_hull_meV_per_atom": 3, "cohesive_energy_eV_per_atom": 7.0, "band_gap_eV": 0.0, "states_at_fermi_level_per_eV_per_atom": 0.33, "unenhanced_sommerfeld_coefficient_mJ_per_K2_per_mol_of_atoms": 0.77, "density_g_per_cm3": 5.49, "volume_Å3_per_atom": 13.47, "magnetic_order": "none", "dimensions_of_bonding": 3, "is_polar": false, "nearest_neighbours_Å": {"Nb–C": 2.13, "Sc–C": 2.24}, "neighbours": {"Sc": "4 C (2 at 2.24, 1 at 2.32 and 1 at 2.37 Å), 7 Nb at 3.11 to 3.38 Å and 5 Sc (2 at 3.11, 2 at 3.18 and 1 at 3.29 Å)", "Nb": "5 C (1 at 2.13, 2 at 2.21 and 2 at 2.27 Å), 5 Nb (1 at 3.08, 2 at 3.09 and 2 at 3.18 Å) and 7 Sc at 3.11 to 3.38 Å", "C1": "4 Nb at 2.21 Å and 2 Sc at 2.37 Å", "C2": "3 Nb (1 at 2.13 and 2 at 2.27 Å) and 3 Sc (2 at 2.24 and 1 at 2.32 Å)"}, "lowest_mixture_of_other_formulas": [{"formula": "Sc2Nb4C5", "space_group": "P-1", "share_of_atoms": 0.524, "formation_energy_eV_per_atom": -0.774, "structure_is_from": "our own calculations"}, {"formula": "Sc2NbC2", "space_group": "P-3m1", "share_of_atoms": 0.476, "formation_energy_eV_per_atom": -0.716, "structure_is_from": "our own calculations"}], "energy_above_that_mixture_meV_per_atom": 3}, "notes_on_the_results": {"notes": ["Through its 4 C, Sc shares edges with 2 Sc and 3 Nb, and corners with 3 Sc (Sc–C–Sc 90 to 180°) and 7 Nb. Through its 5 C, Nb shares edges with 3 Sc and 5 Nb, and corners with 7 Sc and 2 Nb (Nb–C–Nb 180°).", "The relaxed crystal is itself among the listed phases, one built by analogy with a form of Nb₂V₂C₃.", "No lower state came from starting with parallel spins."]}, "run_times": {"relaxation_and_ground_state": ["The learned potential PET-MAD, first guess at the structure, which DFT may not use (7 atoms): 13 s on 4 vCPUs (AMD EPYC).", "r²SCAN single point, 4 runs (7 atoms): from 8 s (384 k-points, light settings) to 15 s (384 k-points, spin-polarised, light settings) on 4 vCPUs (AMD EPYC), summing to 44 s.", "r²SCAN single point (7 atoms, 1,024 k-points): 7 s on 16 vCPUs (AMD EPYC).", "r²SCAN relaxation (7 atoms, 432 k-points, 6 steps): 9 s on 16 vCPUs (AMD EPYC).", "r²SCAN single point with band energies (7 atoms, 432 k-points, bands at 652 k-points): 8 s on 16 vCPUs (AMD EPYC).", "Together these used 10 vCPU-minutes."]}}